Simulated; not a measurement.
{"formula": "Ga4SnS7", "space_group": "Pc", "property": "Seebeck coefficient against doping and temperature", "of": {"carriers": "holes"}, "method": {"name": "Boltzmann equation at a constant relaxation time, on HSE06's bands with spin–orbit coupling, as our own script fitted them to its levels and r²SCAN's", "program": "The DFT code and BoltzTraP2 26.3.1", "known_error": "In our only tests with gaps over 1 eV in r²SCAN, on three oxides and TiCoSb, whose gaps reach 2.2 eV, it fell short of all 14 measured coefficients, typically by a third. Our checks add no k-points between the lines that a note describes, so a value can occasionally be off by several times what they show, above all where many bands cross near an edge, as in a supercell."}, "notes": ["Each mass is that of one parabolic band with as many holes and the same conductivity or Seebeck coefficient.", "The values without an axis are for grains of all orientations side by side. In so low a symmetry the axes are the conductivity's principal ones, which are found anew at each doping and temperature.", "While one sign of carrier conducts, the coefficient depends on how the relaxation time changes with energy, and not on its length. The second set of values has scattering in proportion to the density of states, which in doped crystals missed measurements by more, nearly always falling short, and sometimes had the wrong sign.", "The highest power factor is sought among the dopings of 10¹⁷ to 10²¹ per cm³ that give the coefficient the carriers' own sign, and leave the Fermi level within 0.5 eV of the gap.", "Doping only moves the Fermi level in the static crystal's bands, which is crude at 10²¹ per cm³. Phonon drag and polarons are left out, and whether the crystal can be so doped or so heated isn't calculated.", "The remaining notes are on the crystal's structure and ground state.", "The gap in r²SCAN is typically 20 to 30% too narrow, by our tests."], "values": {"net_doping_per_cm3": [1e+18, 1e+19, 1e+20, 1e+21], "seebeck_coefficient_microvolt_per_K": {"300 K": [571, 374, 188, 59], "600 K": [666, 468, 274, 101], "900 K": [713, 515, 318, 130]}, "seebeck_coefficient_with_scattering_by_density_of_states_microvolt_per_K": {"300 K": [510, 313, 130, 19], "600 K": [602, 405, 211, 52], "900 K": [656, 458, 262, 83]}, "seebeck_coefficient_by_axis_microvolt_per_K": {"best conducting": {"300 K": [null, null, 182, null], "600 K": [null, null, null, null], "900 K": [null, null, null, null]}, "second": {"300 K": [null, null, null, null], "600 K": [null, null, null, null], "900 K": [null, null, null, null]}, "third": {"300 K": [null, null, null, null], "600 K": [null, null, null, null], "900 K": [null, null, null, null]}}, "conductivity_over_relaxation_time_1e18_per_ohm_m_s": {"300 K": [null, null, null, null], "600 K": [null, null, null, null], "900 K": [null, null, null, null]}, "conductivity_over_relaxation_time_by_axis_1e18_per_ohm_m_s": {"best conducting": {"300 K": [null, null, 2.3, null], "600 K": [null, null, null, null], "900 K": [null, null, null, null]}, "second": {"300 K": [null, null, null, null], "600 K": [null, null, null, null], "900 K": [null, null, null, null]}, "third": {"300 K": [null, null, null, null], "600 K": [null, null, null, null], "900 K": [null, null, null, null]}}, "fermi_level_below_the_valence_band_top_eV": {"300 K": [-0.11, -0.05, 0.02, 0.15], "600 K": [-0.28, -0.16, -0.04, 0.13], "900 K": [-0.48, -0.3, -0.12, 0.1]}, "conductivity_mass_in_electron_masses": {"300 K": [null, null, null, null], "600 K": [null, null, null, null], "900 K": [null, null, null, null]}, "seebeck_mass_in_electron_masses": {"300 K": [1.8, 1.8, 1.9, 2.0], "600 K": [1.9, 1.9, 1.9, 1.8], "900 K": [1.8, 1.8, 1.8, 1.7]}, "highest_power_factor_over_relaxation_time_1e10_W_per_m_K2_s": {"300 K": null, "600 K": null, "900 K": null}, "doping_at_that_power_factor_per_cm3": {"300 K": null, "600 K": null, "900 K": null}, "seebeck_coefficient_at_that_power_factor_microvolt_per_K": {"300 K": null, "600 K": null, "900 K": null}, "gap_of_these_bands_eV": 3.24}, "structure": {"cell": {"a": 7.31, "b": 6.42, "c": 12.515, "beta": 106.36}, "sites": [["Ga", "2a", 0, 0.0605, 0], ["Ga", "2a", 0.2491, 0.4251, 0.508], ["Ga", "2a", 0.3703, 0.2469, 0.2424], ["Ga", "2a", 0.5044, 0.0726, 0.0022], ["Sn", "2a", 0.8489, 0.3677, 0.1984], ["S", "2a", 0.0916, 0.0642, 0.1915], ["S", "2a", 0.2163, 0.2435, 0.9294], ["S", "2a", 0.3629, 0.4198, 0.6924], ["S", "2a", 0.4771, 0.2628, 0.4367], ["S", "2a", 0.6029, 0.0608, 0.1935], ["S", "2a", 0.7325, 0.2586, 0.9565], ["S", "2a", 0.9626, 0.2702, 0.4358]], "relaxed_in": "r²SCAN", "starting_structure": "a measured one from the Crystallography Open Database"}, "ground_state": {"method": "r²SCAN", "program": "dft", "energy_above_hull_meV_per_atom": 0, "magnetic_order": "none"}, "notes_on_the_results": {"notes": ["The bands are r²SCAN's, corrected by a fit to HSE06's own levels at 34 k-points. Near the edges the fit misses a point that is left out of it by about 6 meV, on average.", "The bands have a gap of 3.24 eV, against a gap of 2.69 eV in r²SCAN with spin–orbit coupling.", "The sums count the calculated bands' states within 1.2 eV of the band edges, with BoltzTraP2's limit on the Fermi function's argument (fd._FD_XMAX) set to 60. For the second set, our script finds the mean squared velocity at each energy in bins of 0.005 meV, on up to eight randomly shifted k-meshes.", "BoltzTraP2 interpolated the bands from 1,190 k-points that symmetry leaves distinct, and misses further points near the edges by about 2 meV. The crystal's lattice planes lie up to 12.0 Å apart, so each k-point near a band edge was put on a line of 16 across the zone, at right angles to those planes. As a check, the sums were repeated with lines of half as many, and with a Fourier series that is smoother from one line to the next, each time with other random shifts. That changes the given tables of Seebeck coefficients and conductivities by 5% or less, with a coefficient's size taken as at least 86 μV/K and at most 500. Any that it changes by over 5%, or doesn't give, is null, as is an axis's coefficient wherever its conductivity is. So is any mass or power factor that rests on one, or itself changes by over 10%, or whose best doping isn't settled."]}, "run_times": {"this_property": ["r²SCAN+SOC single point with band energies, 7 runs (24 atoms, 24 k-points): from 28 s (bands at 4 k-points) to 1.7 min (bands at 57 k-points) on 16 vCPUs, summing to 7.9 min.", "Gaussian-process model of a hybrid's correction to the bands, 3 runs: 2 s each on 4 vCPUs (AMD EPYC), summing to 6 s.", "HSE06+SOC single point with band energies, 5 runs (24 atoms, 9 k-points, bands at 6 k-points, light settings): 2.1 to 2.8 min each on 32 vCPUs (AMD EPYC), summing to 12 min.", "r²SCAN+SOC single point with band energies, 16 runs (24 atoms, 24 k-points): from 1.9 min (bands at 65 k-points) to 5.9 min (bands at 64 k-points) on 16 vCPUs (Intel Xeon), summing to 61 min.", "BoltzTraP2, band interpolation and Boltzmann transport, 3 runs (24 atoms, 38 bands): from 28 s (598 irreducible k-points) to 41 s (1,190 irreducible k-points) on 4 vCPUs (Intel Xeon), summing to 1.8 min.", "Together these used 25 vCPU-hours."]}}